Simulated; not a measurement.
{"formula": "BaPr2PdO5", "space_group": "P4/mbm", "property": "relaxed structure and formation energy", "method": {"name": "r²SCAN", "program": "our DFT code", "known_error": "On compounds of trivalent lanthanides with 4f in the core in our tests, it missed measured volumes by 1.5% and five formation enthalpies by 0.1 eV per atom on average. Its competing phases and elements may have used any of our builds. Put on one zero, their energies agreed within 0.13 meV per atom in nine of ten, but about one magnetic run in fifty ended in another state."}, "notes": ["A learned potential took the relaxation's first steps, and DFT finished it. No distortion of lower symmetry was looked for, except any that an order of spins or orbitals brings, so the crystal may be unstable against one.", "The hull is built from a list of measured and predicted phases of these elements, in the same method. Most of those were relaxed by a learned potential and then loosely by DFT, which in a few left the potential's cell as it was.", "A label such as O1 counts that element's sites, in the structure's order.", "Our list of phases has no other structure of this formula, so none was compared.", "Pr is calculated as trivalent, with its 4f electrons held in the core, so their moment and levels are left out. Its PAW file is pslibrary's, regenerated with an added f projector that was set by agreement with VASP.", "Holding 4f in the core leaves false steps in formation energy from one lanthanide to the next. In our tests against measurement, and relative to La₂O₃, the sesquioxides in plain r²SCAN are bound too weakly by 0.4 eV for each Pr, 0.25 for Nd and 0.1 for Sm, and too strongly by up to 0.1 for Tb to Er and 0.2 for Tm. Gd's and Lu's, with 4f in the valence, are 0.15 and 0.2 too weak on that scale. The steps are smaller in alloys. The energy above the hull mostly cancels these steps. A frozen 4f shell overstates the lanthanides' contraction. In our r²SCAN tests against measured cells, insulators' volumes were typically 2% too large with Pr or Nd and 1 to 2% too small with Dy to Tm, against 0.5% too large with Y, La or Lu. Pr's filled 4f level can really lie above the anions' bands, and narrow the gap greatly. Pr₂O₃'s measured optical gap is 3.9 eV (quoted by Boust et al., arXiv:2110.00400), while in our test HSE06 gave 5.3 with Pr's 4f shell frozen.", "The gap in r²SCAN is usually too narrow, unless a real 4f level lies inside it."], "structure": {"cell": {"a": 6.822, "c": 5.936}, "sites": [["Ba", "2a", 0, 0, 0], ["Pr", "4h", 0.1724, 0.6724, 0.5], ["Pd", "2d", 0, 0.5, 0], ["O", "2b", 0, 0, 0.5], ["O", "8k", 0.3596, 0.8596, 0.2481]], "relaxed_in": "r²SCAN", "before_relaxation": {"source": "a measured one from the Crystallography Open Database", "space_group": "P4/mbm", "cell": {"a": 6.766, "c": 5.909}, "sites": [["Ba", "2a", 0, 0, 0], ["Pr", "4h", 0.1738, 0.6738, 0.5], ["Pd", "2d", 0, 0.5, 0], ["O", "2b", 0, 0, 0.5], ["O", "8k", 0.36, 0.86, 0.248]]}}, "values": {"formation_energy_eV_per_atom": -2.826, "energy_above_hull_meV_per_atom": 0, "band_gap_eV": 2.72, "gap_is_direct": false, "least_direct_gap_eV": 2.74, "density_g_per_cm3": 7.28, "volume_Å3_per_atom": 15.35, "magnetic_order_without_4f_moments": "none", "dimensions_of_bonding": 3, "is_polar": false, "nearest_neighbours_Å": {"Pd–O": 2.0, "Pr–O": 2.34, "Ba–O": 2.97}, "neighbours": {"Ba": "10 O (2 at 2.97 and 8 at 3.02 Å)", "Pr": "8 O (2 at 2.34, 2 at 2.53 and 4 at 2.62 Å)", "Pd": "4 O at 2.00 Å [PdO₄ square, angles 85 to 95°]", "O1": "4 Pr at 2.53 Å and 2 Ba at 2.97 Å", "O2": "1 Pd at 2.00 Å, 3 Pr (1 at 2.34 and 2 at 2.62 Å) and 2 Ba at 3.02 Å"}, "shortest_distances_of_other_pairs_Å": {"Pr–Pr": 3.33, "Pr–Pd": 3.4, "Ba–Pd": 3.41, "Ba–Pr": 3.9}, "lowest_mixture_of_other_formulas": [{"formula": "Pr2O3", "space_group": "Ia-3", "share_of_atoms": 0.417, "formation_energy_eV_per_atom": -3.548, "structure_is_from": "the Materials Project"}, {"formula": "Ba2PdO3", "space_group": "Immm", "share_of_atoms": 0.333, "formation_energy_eV_per_atom": -2.196, "structure_is_from": "the Materials Project"}, {"formula": "Pr2Pd2O5", "space_group": "P4_2/m", "share_of_atoms": 0.25, "formation_energy_eV_per_atom": -2.319, "structure_is_by_analogy": true}], "energy_above_that_mixture_meV_per_atom": -36}, "measured": ["Measured at an unlisted temperature: a = 6.766 Å and c = 5.909 Å (Schiffler and Müller-Buschbaum, Journal of the Less Common Metals, 1987; COD 2002393). The relaxed volume is 2.1% larger. In the measured cell, the relaxed fractional coordinates put every atom within 0.02 Å of its measured place.", "Measured: volume 15.03 Å³/atom (diffraction)."], "notes_on_the_results": {"notes": ["Through its 10 O, Ba shares faces with 8 Pr, edges with 4 Ba and 4 Pd, and corners with 2 Ba and 8 Pr. Through its 8 O, Pr shares faces with 4 Ba and 5 Pr, edges with 2 Pd, and corners with 4 Ba, 2 Pr and 2 Pd. Through its 4 O, Pd shares edges with 4 Ba and 4 Pr, and corners with 4 Pr.", "The formation energy is relative to bcc Ba, double hcp Pr, fcc Pd (ferromagnetic in r²SCAN, unlike the real metal; the moments lower that metal by about 10 meV per Pd atom) and O₂ molecules.", "The relaxed crystal is itself among the listed phases, one from the Materials Project, and the Materials Project or the COD lists a sample in its space group.", "No moments survive from a start with parallel spins.", "The band gap is indirect, from Z to a point near k = (0.27, 0.26, 0.5). The least direct gap lies at a point near k = (0.27, 0.26, 0.5). Here k is in the reciprocal axes of the conventional cell."]}, "run_times": {"relaxation_and_ground_state": ["The learned potential PET-OMat, first guess at the structure, which DFT may not use (18 atoms): 7 s on 4 vCPUs (AMD EPYC).", "Our DFT code, r²SCAN single point, 2 runs (18 atoms): 19 s (36 k-points, spin-polarised) and 21 s (128 k-points) on 4 vCPUs (AMD EPYC).", "Our DFT code, r²SCAN relaxation (18 atoms, 36 k-points, 5 steps): 21 s on 4 vCPUs (AMD EPYC).", "Our DFT code, r²SCAN single point with band energies (18 atoms, 36 k-points, bands at 44 k-points): 6 s on 16 vCPUs (AMD EPYC).", "Our DFT code, r²SCAN single point with band energies, 2 runs (18 atoms, 36 k-points): 14 s (bands at 26 k-points) and 22 s (bands at 33 k-points) on 4 vCPUs (AMD EPYC).", "Together these used 8.5 vCPU-minutes."]}}